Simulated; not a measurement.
{"formula": "FrBi5S8", "space_group": "C2/m", "property": "Bader charges", "method": {"name": "r²SCAN+rVV10, with Bader's analysis of the density", "program": "our DFT code", "known_error": "In our tests on over 100 crystals, our DFT code's and VASP's mean charges of an element differed by 0.01 e in the median, and by about 0.3 e at most, in perchlorates, where our DFT code's match a calculation with all the electrons."}, "notes": ["Sites are numbered by element in the order of the structure's list, and are given only where an element's atoms differ by 0.05 e or more.", "A Bader charge is not an oxidation state: in a salt it's usually smaller, and in an alloy it also counts how the atoms share the space.", "Our own script averages the atoms' charges, and gives any maximum of the density on a bond between two like atoms of a non-metal or metalloid to those atoms.", "The values leave out spin–orbit coupling.", "The remaining notes are on the crystal's structure and ground state.", "Nearly all the compounds of Fr from which the hull is built are copies of like elements' compounds, so a missing competing phase is likelier than usual.", "Without spin–orbit coupling, the gap in r²SCAN+rVV10 of a compound of Pb, Bi or Po can be far wider than the real one, as it is in PbTe and Bi₂Te₃.", "With spin–orbit coupling a gap in r²SCAN+rVV10 is usually too narrow, so it needn't be nearer the real one than the gap without."], "structure": {"cell": {"a": 20.58, "b": 4.047, "c": 9.946, "beta": 103.24}, "sites": [["Fr", "2a", 0, 0, 0], ["Bi", "2d", 0, 0.5, 0.5], ["Bi", "4i", 0.1566, 0, 0.4564], ["Bi", "4i", 0.2025, 0, 0.8431], ["S", "4i", 0.075, 0, 0.657], ["S", "4i", 0.2692, 0, 0.3472], ["S", "4i", 0.3334, 0, 0.0018], ["S", "4i", 0.4161, 0, 0.6905]], "relaxed_in": "r²SCAN+rVV10", "starting_structure": "a guess, made by putting other elements into another crystal's structure, with its cell estimated from like compounds, by learned potentials and a fit to DFT's volumes"}, "values": {"mean_charges_e": {"Fr": 0.86, "Bi": 1.36, "S": -0.96}, "charges_of_unlike_sites_e": {"S1": -0.97, "S2": -0.99, "S3": -0.93, "S4": -0.95}, "mean_basin_volumes_Å3": {"Fr": 43.9, "Bi": 22.0, "S": 31.2}}, "ground_state": {"method": "r²SCAN+rVV10", "program": "our DFT code", "energy_above_hull_meV_per_atom": 22, "magnetic_order": "none"}, "run_times": {"this_property": ["Our DFT code, r²SCAN+rVV10 single point with Bader charges (14 atoms, 108 k-points): 26 s on 16 vCPUs (Intel Xeon)."]}}